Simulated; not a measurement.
{"material": "A free film of monoclinic (P2₁/c) ZrO2 with (001) faces, 6 layers of cations thick, at its crystal's own lattice, with 2 × (HF taken up) on each face of the cell", "series": ["A free film of monoclinic (P2₁/c) ZrO2 with (001) faces, 6 layers of cations thick, at its crystal's own lattice, with both faces ended alike. What changes is the ending.", "A free film of a compound in the phase monoclinic (P2₁/c) with (001) faces, 6 layers of cations thick, at its crystal's own lattice, with 2 × (HF taken up) on each face of the cell. What changes is the compound.", "A free film of monoclinic (P2₁/c) ZrO2 with (001) faces, 6 layers of cations thick, at its crystal's own lattice, with n × (HF taken up) on each face of the cell. What changes is the number n.", "A free film of ZrO2 with faces that come from the fluorite cube's {100}, 6 layers of cations thick, at its crystal's own lattice, with 2 × (HF taken up) on each face of the cell. What changes is the phase and its face."], "method": "Plane-wave PAW DFT in VASP 6.6.1, with static nuclei and a 600 eV cutoff, on a neutral periodic film of Zr12O24F4H4 with 14 Å of vacuum and a dipole correction. It was cut from the crystal's r²SCAN+rVV10 structure (indexed on a cell of 5.130, 5.234 and 5.291 Å at 90.0°, 99.1° and 90.0°), with a face of 5.130 × 5.234 Å at 90.0°. Energies are on a 2×2 k-mesh that is shifted off Γ. Levels are on a 2×2 one with Γ, which can miss a band's edge, and so are HSE06's energies, as differences from r²SCAN+rVV10's. One-shot HSE06 is HSE06's energy and levels on r²SCAN+rVV10's orbitals, without self-consistency. There is no vibrational energy, substrate or electrode. The learned potential PET-MAD, with an electrostatic term of ours, relaxed 553 arrangements of a face on 1 cut of the crystal, with the inside held, and then 48 whole films. It also relaxed 8 starts made from the forms that like films take at another thickness or strain, in a smaller cell or in a like compound. With steps from PET-MAD, r²SCAN+rVV10 relaxed 9 structures, and this is the lowest that keeps the phase. The others ended +0.05, +0.07, +0.07, +0.08, +0.08, +0.08, +0.08 and +0.08 eV from it. No larger cell was searched, and no other phase unless this film or a like one fell into it. Every atom was free, with no symmetry. The other functionals' values are single points on that structure and on its crystal's. By our own marks, a film keeps its phase if at most a twentieth of its middle layers' bonds break, as few are new, and as vectors they lie within 0.42 Å of the crystal's on average. A bond that moves by over 1.2 Å counts as broken.", "known_errors": ["We have no measured energy for this sort of ending.", "The crystals' ionisation energies in HSE06, one-shot or self-consistent, against 9 from photoemission on oxides and GaN: 7% off on average (our mark is 10%), and 3 are too large in size; the changes between them are 71% off (mark 50%), and 24 of 27 go the right way. This missed our marks.", "A search with twice the effort, from another seed, found a lower form, by over 0.02 J/m², in 3 of 34 films with an ending or moved ions that keep their phase. The largest gain was 0.09 J/m², or 8% of their mean surface energy.", "The records give the forms so found, but a film with no such start may have missed as much.", "With hydrogen on the faces, the levels depend on which of several nearly tied arrangements is lowest. In 33 of our first 94 watered films with several forms, those within 0.1 eV of each other differed by over 0.5 eV in the vacuum's step, and by up to 1.9 eV, or 30% of an ionisation energy.", "In PBEsol, Quantum ESPRESSO's energies for each area differ from VASP's by 1.1% on average, in 82 of our bare films.", "On average over the 319 of our bare ZrO2 films that had both, one-shot HSE06 differs from self-consistent HSE06 by 0.2% in the energy for each area, +0.05 eV (+0.6%) in the ionisation energy and +0.12 eV (+2.4%) in the gap."], "thickness_at_the_crystal's_density_nm": 1.57, "r²SCAN+rVV10_phase": "Of the 42 bonds that its middle has as cut, it has broken 0, and it has made 0 new. As vectors they lie 0.14 Å from the crystal's. The coordination there is 6.7. So it keeps its phase.", "energies": {"about": "The film's energy over that of its crystal and the gases, for the area of its two faces, so it's their mean. The cell takes up 4 HF, as free molecules at 0 K.", "surface_energy_J_per_m2": {"r²SCAN+rVV10": -0.698, "r²SCAN": -0.788, "PBEsol": -0.672, "LDA": -0.876, "one-shot HSE06": -0.672, "HSE06": -0.678}, "the_compound's_usual_phase": "monoclinic (P2₁/c)", "the_film's_energy_over_that_phase's_crystal_and_the_gases_meV_per_cation": {"r²SCAN+rVV10": -194.9, "r²SCAN": -220.0, "PBEsol": -187.6, "LDA": -244.8, "one-shot HSE06": -187.7, "HSE06": -189.4}, "coverage": "7.45 × (HF taken up) per nm²", "energy_of_the_change_from_the_bare_film_eV": {"for": "each (HF taken up)", "r²SCAN+rVV10": -2.114, "r²SCAN": -1.984, "PBEsol": -1.859, "LDA": -2.275, "one-shot HSE06": -1.8, "HSE06": -1.805, "methods_agree_on_the_sign": "yes"}}, "r²SCAN+rVV10_stress": {"about": "The film's stress beyond its crystal's, as the mean of its two faces. It's positive where a face would shrink, and x is along the cell's first axis.", "surface_stress_N_per_m": {"xx": -0.84, "yy": 2.21, "xy": -0.06}}, "levels_eV": {"the_top's_vacuum_over_the_bottom's": {"r²SCAN+rVV10": 0.0, "r²SCAN": 0.0, "PBEsol": 0.0, "LDA": 0.0, "HSE06": 0.0}, "about_the_edges": "Against the vacuum beside each face. The film's own edges are its last filled and first empty levels, wherever in the film they lie. The crystal's edges are those of the bulk, placed by the mean potential at the middle layers' cations, so they leave out surface states and confinement.", "the_film's_own_edges": {"r²SCAN+rVV10": {"top": {"ionisation_energy": 7.61, "electron_affinity": 3.12}, "bottom": {"ionisation_energy": 7.61, "electron_affinity": 3.13}, "gap": 4.49}, "one-shot HSE06": {"top": {"ionisation_energy": 8.34, "electron_affinity": 2.66}, "bottom": {"ionisation_energy": 8.34, "electron_affinity": 2.66}, "gap": 5.68}, "HSE06": {"top": {"ionisation_energy": 8.39, "electron_affinity": 2.79}, "bottom": {"ionisation_energy": 8.39, "electron_affinity": 2.79}, "gap": 5.59}}, "the_crystal's_edges": {"r²SCAN+rVV10": {"top": {"ionisation_energy": 7.5, "electron_affinity": 3.36}, "bottom": {"ionisation_energy": 7.5, "electron_affinity": 3.36}, "gap": 4.14}, "one-shot HSE06": {"top": {"ionisation_energy": 8.23, "electron_affinity": 2.92}, "bottom": {"ionisation_energy": 8.24, "electron_affinity": 2.92}, "gap": 5.31}, "HSE06": {"top": {"ionisation_energy": 8.28, "electron_affinity": 3.06}, "bottom": {"ionisation_energy": 8.28, "electron_affinity": 3.06}, "gap": 5.22}}, "change_in_the_crystal's_ionisation_energy_from_the_bare_film_as_the_faces'_mean": {"r²SCAN+rVV10": -0.12, "one-shot HSE06": -0.11, "HSE06": -0.05, "methods_agree_on_the_sign": "too close to tell"}}, "r²SCAN+rVV10_structure": {"about": "Coordinations are Hoppe's effective ones, with their weighted bond lengths. An anion's charge is Bader's, with its hydrogens'. A face's anions are those down to 1.2 Å under its outer layer of cations.", "space_group_within_0.05_A": "P-1", "its_cut_leaves_two_like_faces": true, "the_crystal": {"coordination": 6.7, "bond_A": 2.143, "bader_charge_e": 2.67, "anions": ["4 O on 3 cations at 2.10 Å, -1.31 e", "4 O on 4 cations at 2.21 Å, -1.36 e"]}, "layers_of_cations_from_the_top": {"coordination": [6.7, 6.8, 6.7, 6.7, 6.8, 6.7], "bond_A": [2.123, 2.15, 2.144, 2.144, 2.15, 2.123], "bader_charge_e": [2.73, 2.68, 2.67, 2.67, 2.68, 2.73]}, "spacings_between_them_A": [2.628, 2.642, 2.637, 2.642, 2.628], "their_changes_from_the_crystal's_percent": [0.6, 1.1, 1.0, 1.1, 0.6], "each_face's_anions_and_any_foreign_ones_inside": {"top": ["1 F on 1 cation at 1.99 Å, -0.74 e", "1 F on 2 cations at 2.13 Å, -0.78 e", "1 O on 3 cations at 2.11 Å, -1.31 e", "2 OH on 2 cations at 2.13 Å, -0.65 e"], "bottom": ["1 F on 1 cation at 1.99 Å, -0.74 e", "1 F on 2 cations at 2.13 Å, -0.78 e", "1 O on 3 cations at 2.11 Å, -1.31 e", "2 OH on 2 cations at 2.13 Å, -0.65 e"]}, "cell_A": [[5.13, 0.0, 0.0], [0.0, 5.234, 0.0], [0.0, 0.0, 31.0]], "fractional_positions": {"H": "0.4676 0.5782 0.7740; 0.1402 0.0628 0.7635; 0.0565 0.9371 0.2365; 0.7291 0.4217 0.2260", "F": "0.8170 0.8884 0.7733; 0.8153 0.3014 0.7333; 0.3814 0.6985 0.2667; 0.3798 0.1114 0.2267", "O": "0.3860 0.6588 0.7496; 0.2720 0.1508 0.7465; 0.8672 0.7211 0.6907; 0.4700 0.2478 0.6724; 0.3826 0.7527 0.6670; 0.9944 0.2973 0.6487; 0.9367 0.8048 0.6071; 0.5561 0.2571 0.5887; 0.4689 0.7467 0.5814; 0.0927 0.1902 0.5623; 0.0184 0.6890 0.5229; 0.6424 0.2449 0.5038; 0.5546 0.7550 0.4961; 0.1786 0.3110 0.4770; 0.1042 0.8098 0.4377; 0.7280 0.2533 0.4186; 0.6407 0.7429 0.4112; 0.2602 0.1950 0.3929; 0.2023 0.7025 0.3513; 0.8141 0.2472 0.3330; 0.7268 0.7521 0.3276; 0.3295 0.2788 0.3093; 0.9247 0.8491 0.2535; 0.8107 0.3412 0.2504", "Zr": "0.6066 0.9579 0.7206; 0.1596 0.4545 0.7045; 0.6851 0.5456 0.6344; 0.2523 0.0411 0.6210; 0.7748 0.9572 0.5491; 0.3378 0.4574 0.5359; 0.8592 0.5426 0.4641; 0.4222 0.0428 0.4509; 0.9445 0.9589 0.3789; 0.5117 0.4543 0.3656; 0.0372 0.5454 0.2955; 0.5901 0.0419 0.2794"}}, "run_times": ["a crystal's r²SCAN+rVV10 relaxation in VASP, with steps from PET-MAD, 10 runs (12 to 24 atoms): 274 to 1,537 s each on 16 vCPUs (AMD EPYC, Intel Xeon).", "a search of the faces with the learned potential PET-MAD, 5 runs (36 to 44 atoms): 185 to 231 s each on 16 vCPUs (AMD EPYC, Intel Xeon).", "a film's r²SCAN+rVV10 relaxation in VASP, with steps from PET-MAD, 10 runs (36 to 44 atoms): 541 to 1,070 s each on 16 vCPUs (AMD EPYC, Intel Xeon).", "relaxations with the learned potential PET-MAD, 4 runs (36 to 44 atoms): 32 to 57 s each on 8 vCPUs (AMD EPYC, Intel Xeon).", "a film's single points in VASP, in r²SCAN+rVV10, r²SCAN, PBEsol and the LDA, with Bader's charges by critic2, 2 runs (36 to 44 atoms): 471 to 982 s each on 16 vCPUs (AMD EPYC).", "a film's one-shot HSE06 single point in VASP, after one in r²SCAN+rVV10, 2 runs (36 to 44 atoms): 351 to 718 s each on 16 vCPUs (AMD EPYC).", "a film's HSE06 single point in VASP, after one in r²SCAN+rVV10, 2 runs (36 to 44 atoms): 2,932 to 3,012 s each on 32 vCPUs (AMD EPYC).", "a crystal's single points in VASP, in r²SCAN+rVV10, r²SCAN, PBEsol and the LDA, with Bader's charges by critic2 (12 atoms): 157 s on 8 vCPUs (Intel Xeon).", "a crystal's one-shot HSE06 single point in VASP, after one in r²SCAN+rVV10, 2 runs (12 atoms): 108 to 197 s each on 8 vCPUs (AMD EPYC, Intel Xeon).", "a crystal's HSE06 single point in VASP, after one in r²SCAN+rVV10 (12 atoms): 645 s on 16 vCPUs (Intel Xeon).", "a crystal's single points in VASP, in r²SCAN+rVV10, r²SCAN, PBEsol and the LDA, with Bader's charges by critic2 (12 atoms): 179 s on 16 vCPUs (AMD EPYC).", "a crystal's HSE06 single point in VASP, after one in r²SCAN+rVV10 (12 atoms): 1,148 s on 32 vCPUs (AMD EPYC).", "a crystal's r²SCAN+rVV10 relaxation in VASP, with steps from PET-MAD, 2 runs (12 atoms): 330 to 446 s each on 8 vCPUs (Intel Xeon).", "a molecule's r²SCAN+rVV10 relaxation in VASP, and its single points in the other functionals (2 atoms): 496 s on 16 vCPUs (AMD EPYC)."]}